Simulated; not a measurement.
{"formula": "YbZnIn", "space_group": "P6_3/mmc", "property": "surface energy and work function", "of": {"face": "(0 0 0 1)", "termination": "half a plane of Yb, with ZnIn at 1.79 Å beneath it as cut"}, "method": {"name": "r²SCAN on a slab", "program": "dft", "known_error": "In our r²SCAN tests, work functions were 0.2 eV too low on average and up to 0.7 (37 faces of 16 crystals), and five elements' mean surface energies within 21% of measurement; compounds' are untested."}, "notes": ["The surface stress is rough: in our test on one face of a metal, it went from 0.8 to 1.9 N/m with the mesh and the thickness.", "The cut leaves half of one plane on each side, and a face that ends in a whole plane can have very different values.", "The cut breaks 15.7 Yb–In (3.24 Å), 15.7 Yb–Zn (3.24 Å) and 5.2 Yb–Yb (3.57 Å) bonds per nm², for the two new faces together.", "The slab is bare and stoichiometric. A learned potential (PET-OMat) chose its cut and starting positions, from which r²SCAN relaxed it, with its middle held. A reconstruction may have been missed, and no other thickness was tried.", "The values leave out spin–orbit coupling.", "The remaining notes are on the crystal's structure and ground state.", "A real form can lie above another if it is made at high pressure or temperature. DFT can also misrank two forms, as r²SCAN puts rutile above anatase, and hcp Co above bcc.", "r²SCAN binds trivalent Yb too weakly, by about 0.6 eV for each Yb atom beyond its usual error, and divalent YbCl₂ by 0.4, in our tests against measurement. It also puts Yb's filled 4f levels too high, which narrows the gap of a compound of divalent Yb or closes it."], "caution": "Some of these results are doubtful; see the notes after them.", "values": {"surface_energy_J_per_m2": 0.94, "work_function_eV": 2.58, "tensile_surface_stress_averaged_over_directions_N_per_m": 0.0, "outer_atoms_move_out_from_slab_middle_A": {"Yb": -0.24}}, "structure": {"cell": {"a": 4.691, "c": 7.139}, "sites": [["Yb", "2a", 0, 0, 0], ["Zn", "2c", "1/3", "2/3", 0.25], ["In", "2d", "1/3", "2/3", 0.75]], "relaxed_in": "r²SCAN", "starting_structure": "a calculated one from the Materials Project", "slab": {"atoms": 24, "thickness_A": 14.3, "surface_cell": {"a": 4.69, "b": 8.12, "gamma": 90.0}}}, "ground_state": {"method": "r²SCAN", "program": "dft", "energy_above_hull_meV_per_atom": 13, "magnetic_order": "none"}, "notes_on_the_results": {"notes": ["Relaxed in a learned potential, the crystal itself gains a little by distorting, which may have lowered this surface energy by up to 0.08 J/m².", "Another cut of this face gives 0.9 J/m², as the mean of its two sides.", "The remaining notes are on the crystal's structure and ground state.", "The crystal lies 13 meV per atom above another structure of this formula, one from OQMD in space group Pnma.", "Spin–orbit coupling takes the ground state's density of states at the Fermi level from 0.68 to 1.12 per eV per atom. So large a change may come from a sharp peak, and is then unreliable."]}, "run_times": {"this_property": ["The learned potential PET-OMat, first guess at the structure, which DFT may not use (6 atoms): 10 s on 4 vCPUs (AMD EPYC).", "The learned potential PET-OMat, screening and relaxations of candidate slabs, 4 runs (at most 112 atoms): from 30 s (1 face) to 3.1 min (13 faces) on 16 vCPUs (AMD EPYC), summing to 5.4 min.", "r²SCAN relaxation in a fixed cell, 4 runs (cell with vacuum): from 24 s (12 atoms, 64 k-points, 4 steps) to 96 s (48 atoms, 20 k-points, 5 steps) on 16 vCPUs (AMD EPYC), summing to 3.2 min.", "r²SCAN single point, 5 runs: from 26 s (24 atoms, 84 k-points, cell with vacuum) to 69 s (48 atoms, 35 k-points, cell with vacuum) on 16 vCPUs (AMD EPYC), summing to 3.6 min.", "r²SCAN single point, 3 runs: from 19 s (6 atoms, 1,440 k-points) to 60 s (6 atoms, 1,536 k-points) on 4 vCPUs (AMD EPYC), summing to 1.9 min.", "Together these used 3.4 vCPU-hours.", "These runs were for 4 cuts of its faces together."]}}